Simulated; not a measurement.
{"formula": "Mg2MnN2", "space_group": "C2/m", "property": "band gap", "method": {"name": "HSE06, without phonons or spin–orbit coupling", "program": "dft", "known_error": "In our tests on 44 magnetic insulators of 3d metals, HSE06 missed the measured gap, mostly an edge of absorption, by 0.7 eV on average, and was usually too wide."}, "notes": ["HSE06's band edges were sought on its k-mesh, at points where the ground state's bands lie at or near their edges, and where its own levels pointed to a narrower gap. So a place that symmetry doesn't fix is usually taken from those bands, and is only rough.", "HSE06 can hold up moments and open a false gap in a compound that is really a metal, as many with one d electron or a mixed valence are.", "Coordinates of k are in the reciprocal axes of the conventional cell.", "The remaining notes are on the crystal's structure and ground state.", "r²SCAN can choose the wrong magnetic order, or give one to a crystal that really has none."], "structure": {"cell": {"a": 9.769, "b": 4.241, "c": 6.203, "beta": 112.93}, "sites": [["Mg", "4i", 0.0114, 0, 0.2287], ["Mg", "4i", 0.3319, 0, 0.9286], ["Mn", "4i", 0.3487, 0, 0.4002], ["N", "4i", 0.1791, 0, 0.1064], ["N", "4i", 0.4972, 0, 0.7206]], "relaxed_in": "r²SCAN", "starting_structure": "a calculated one from the Materials Project"}, "values": {"band_gap_eV": 0.67, "gap_type": "indirect", "valence_top_at": "zone-boundary point k = (0.5, 0.5, 0)", "conduction_bottom_at": "near k = (0.25, 0, −0.32)", "least_direct_gap_eV": 1.21, "least_direct_gap_at": "zone-boundary point k = (0, 0, 0.5)"}, "ground_state": {"method": "r²SCAN", "program": "dft", "energy_above_hull_meV_per_atom": 64, "band_gap_eV": 0.31, "magnetic_order": "antiferromagnetic"}, "run_times": {"this_property": ["HSE06 single point with band energies, 2 runs (10 atoms, 60 k-points, bands at 4 k-points, spin-polarised): 35 to 43 s each on 16 vCPUs (AMD EPYC).", "PBEsol+U single point, 2 runs (10 atoms, 30 k-points, spin-polarised): 6 to 7 s each on 4 vCPUs (AMD EPYC).", "PBEsol+U search for the lowest filling of the orbitals (10 atoms, 30 k-points, spin-polarised, light settings): 6 s on 4 vCPUs (AMD EPYC).", "Together these used 22 vCPU-minutes."]}}